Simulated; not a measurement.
{"formula": "Ba3CoNb2O9", "space_group": "P-3m1", "property": "lattice thermal conductivity", "of": {"temperature_K": 600}, "method": {"name": "the phonons' Boltzmann equation with three-phonon, four-phonon and isotope scattering but none by spins, and wave-like tunnelling between branches, on forces from r²SCAN+U", "program": "The DFT code, phono3py 4.13 and FourPhonon 1.3, with our own scripts for the force constants", "known_error": "In our test of r²SCAN near 300 K on 7 crystals with such strongly damped phonons, it was typically a factor of 1.4 from the measured value, and mostly too low. None of those was a metal or a magnet, or held hydrogen."}, "notes": ["Those differ slightly, which adds to the error of any difference between the runs, and can by itself fail a check.", "The crystal is taken as perfectly ordered, and any mixing of its elements on one kind of site, as in a solid solution, would usually lower the conductivity, and greatly if their masses differ widely.", "The conductivity is a mean over directions, for the perfect lattice as it is at 0 K, whether or not that survives to this temperature.", "The force constants were fitted to the forces in 44 randomly displaced supercells, with Born charges found by perturbation theory with PBEsol+U, on the crystal as relaxed in that, with a U of 3.32 eV on Co.", "The strongest bonds set the cubic forces' share, which says little of a loosely held atom.", "The carriers' medians are weighted by the heat that each mode carries, and that of the free path needn't be the product of the other two. These medians follow whichever modes still carry the heat, so more scattering can raise them.", "Branches are counted from the lowest at each wavevector.", "The phonons' mesh has 567 wavevectors, and a listed mode's share of the heat is that of all its equivalent wavevectors together. The modes nearest Γ also stand for the longer waves that the mesh misses, so their shares, and those of the lowest frequencies, depend on the mesh.", "Tunnelling between branches is in the conductivity, and is left out of the shares of the heat and of the medians.", "The grains' walls are taken to scatter every phonon. The values by axis within one grain have the bulk crystal's tunnelling.", "An element's sites are numbered in the order in which the structure lists them.", "The heat capacity and the diffusivity too are the vibrations' alone.", "Wavevectors q are in the reciprocal axes of the conventional cell.", "The remaining notes are on the crystal's structure and ground state.", "In our tests on oxides, the gap in r²SCAN with a U missed measured ones by 0.5 eV on average, and was about as often too wide as too narrow.", "r²SCAN+U can choose the wrong magnetic order, or give one to a crystal that really has none."], "caution": "Some of these results are doubtful; see the notes after them.", "values": {"conductivity_W_per_m_K": 2.6, "conductivity_by_axis_W_per_m_K": {"a": 2.8, "b": 2.8, "c": 2.4}, "isotopically_pure_conductivity_W_per_m_K": 2.6, "conductivity_in_100_nm_grains_W_per_m_K": 2.3, "conductivity_by_axis_within_one_100_nm_grain_W_per_m_K": {"a": 2.4, "b": 2.4, "c": 2.0}, "frequency_below_which_heat_is_carried_in_100_nm_grains_cm-1": {"50%": 82, "90%": 326}, "percent_of_heat_by_the_lowest_three_branches_in_100_nm_grains": 54, "lattice_thermal_diffusivity_mm2_per_s": 0.92, "isochoric_heat_capacity_MJ_per_m3_K": 2.85, "heat_carriers": {"median_free_path_nm": 11, "median_speed_km_per_s": 2.9, "median_lifetime_ps": 3.2, "percent_of_heat_capacity_that_carries_half_the_heat": 0.7}, "frequency_below_which_heat_is_carried_cm-1": {"50%": 63, "90%": 304}, "percent_of_heat_by_frequency_cm-1": {"0 to 50": 38, "50 to 100": 26, "100 to 150": 6, "150 to 200": 12, "200 to 250": 4, "250 to 300": 2, "300 to 350": 4, "350 to 400": 3, "over 400": 3}, "percent_of_heat_by_branch": {"1": 16, "2": 22, "3": 24, "4": 1, "5": 1, "6": 1, "7 to 45": 35}, "modes_that_carry_the_most_heat": [{"branch": 3, "at": "q = (1/9, 0, 0)", "equivalent_wavevectors": 6, "frequency_cm-1": 46, "speed_km_per_s": 6.0, "lifetime_ps": 13, "percent_of_heat": 9.3}, {"branch": 2, "at": "q = (1/9, 0, 0)", "equivalent_wavevectors": 6, "frequency_cm-1": 26, "speed_km_per_s": 3.4, "lifetime_ps": 18, "percent_of_heat": 4.2}, {"branch": 3, "at": "q = (0, 0, 1/7)", "equivalent_wavevectors": 2, "frequency_cm-1": 43, "speed_km_per_s": 6.2, "lifetime_ps": 16, "percent_of_heat": 3.9}, {"branch": 3, "at": "q = (1/9, 0, 1/7)", "equivalent_wavevectors": 6, "frequency_cm-1": 61, "speed_km_per_s": 5.5, "lifetime_ps": 6.8, "percent_of_heat": 3.5}, {"branch": 2, "at": "q = (0, 1/9, 1/7)", "equivalent_wavevectors": 6, "frequency_cm-1": 36, "speed_km_per_s": 3.3, "lifetime_ps": 16, "percent_of_heat": 3.1}, {"branch": 1, "at": "q = (0, 1/9, 1/7)", "equivalent_wavevectors": 6, "frequency_cm-1": 36, "speed_km_per_s": 3.3, "lifetime_ps": 15, "percent_of_heat": 2.9}, {"branch": 2, "at": "q = (1/9, 0, 1/7)", "equivalent_wavevectors": 6, "frequency_cm-1": 36, "speed_km_per_s": 3.4, "lifetime_ps": 14, "percent_of_heat": 2.8}, {"branch": 1, "at": "q = (1/9, 0, 0)", "equivalent_wavevectors": 6, "frequency_cm-1": 24, "speed_km_per_s": 3.2, "lifetime_ps": 12, "percent_of_heat": 2.4}], "heat_capacity_weighted_anharmonic_linewidth_percent_of_frequency": 5.0, "cubic_forces_at_classical_thermal_displacements_percent_of_harmonic": 21, "four_phonon_percent_of_heat_carrying_phonons_scattering": 12, "tunnelling_percent_of_conductivity": 26}, "structure": {"cell": {"a": 5.783, "c": 7.114}, "sites": [["Ba", "1a", 0, 0, 0], ["Ba", "2d", "1/3", "2/3", 0.3357], ["Co", "1b", 0, 0, 0.5], ["Nb", "2d", "1/3", "2/3", 0.8227], ["O", "3e", 0.5, 0, 0], ["O", "6i", 0.1722, 0.8278, 0.6753]], "relaxed_in": "r²SCAN+U (U = 2.3 eV on Co)", "starting_structure": "a calculated one from the Materials Project"}, "ground_state": {"method": "r²SCAN+U", "program": "dft", "energy_above_hull_meV_per_atom": 0, "magnetic_order": "antiferromagnetic"}, "notes_on_the_results": {"notes": ["The forces are those of the antiferromagnetic state that was calculated, at 0 K. Its spins or orbitals then have less symmetry than the crystal, so the fit averages the force constants over their domains, and misses the harmonic forces by 0.5%. Heat that the spins carry is left out, and so is their scattering of phonons. That scattering would lower the lattice's part, above all where the spins are disordered. In our test at 300 K, MnF₂, MnO and MnTe, and NiO and Fe₂O₃ with a U, came out at 0.7 to 1.4 times their measured conductivities, but Cr₂O₃ at 3.4 times.", "The conductivity would be 10% higher without four-phonon scattering, and unchanged in the relaxation-time approximation.", "Our own correction for the longest sound waves, which phono3py's mesh samples poorly, gives 11% of the conductivity.", "Tunnelling isn't calculated again for the mean values without four-phonon scattering, with one isotope of each element and in grains, but is held at 0.70 W/(m K).", "By the fitted force constants, the lowest optical mode at Γ is 98 cm⁻¹, moving the atoms mostly along c, with 93% of its kinetic energy on Ba (67% on Ba1 and 26% on Ba2); and the lowest mode of the waves that double the cell, at A, is 58 cm⁻¹, moving the atoms mostly perpendicular to c, with 64% of its kinetic energy on Ba (35% on Ba1 and 30% on Ba2), 24% on Nb and 11% on O.", "At 600 K its phonons are strongly damped. Heat then also shifts their frequencies, which is left out, and can change the value by a third or more.", "A separate calculation of its harmonic spectrum, by frozen waves, found no imaginary mode at its own wavevectors."]}, "run_times": {"this_property": ["Drawing of randomly displaced supercells: 2 s on 4 vCPUs (Intel Xeon).", "r²SCAN+U single point, 45 runs (spin-polarised): from 46 s (90 atoms, 4 k-points) to 20 min (150 atoms, 6 k-points) on 16 vCPUs (AMD EPYC), summing to 2.8 h.", "r²SCAN+U single point, 3 runs (spin-polarised): from 5.3 min (90 atoms, 4 k-points) to 21 min (150 atoms, 3 k-points) on 16 vCPUs (AMD EPYC), summing to 37 min.", "PBEsol+U single point, 2 runs (30 atoms, 24 k-points, spin-polarised): 36 to 45 s each on 4 vCPUs (AMD EPYC).", "PBEsol+U single point (30 atoms, 96 k-points, spin-polarised): 16 s on 16 vCPUs (AMD EPYC).", "PBEsol+U search for the lowest filling of the orbitals (30 atoms, 8 k-points, spin-polarised, light settings): 2.2 min on 4 vCPUs (AMD EPYC).", "PBEsol+U relaxation (30 atoms, 24 k-points, spin-polarised, 6 steps): 17 s on 16 vCPUs (AMD EPYC).", "PBEsol+U single point with band energies, 2 runs (30 atoms, 96 k-points, spin-polarised): 36 s (bands at 36 k-points) and 43 s (bands at 73 k-points) on 16 vCPUs (AMD EPYC).", "PBEsol+U DFPT permittivity and Born charges with their ground state (30 atoms, 36 k-points, 144-point k-mesh for the field's response in a reduced basis, spin-polarised): 7.4 min on 16 vCPUs (AMD EPYC).", "phono3py and FourPhonon, phonon Boltzmann transport with three-phonon scattering and randomly sampled four-phonon processes, after a fit of force constants to given forces (15 atoms, 567 three-phonon q-points): 4.9 min on 16 vCPUs (AMD EPYC).", "Together these used 58 vCPU-hours."]}}